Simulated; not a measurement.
{"formula": "Ba4EuPt3O12", "space_group": "C2/m", "property": "Bader charges", "method": {"name": "r²SCAN, with Bader's analysis of the density", "program": "our DFT code", "known_error": "In our tests on over 100 crystals, our DFT code's and VASP's mean charges of an element differed by 0.01 e in the median, and by about 0.3 e at most, in perchlorates, where our DFT code's match a calculation with all the electrons."}, "notes": ["Sites are numbered by element in the order of the structure's list, and are given only where an element's atoms differ by 0.05 e or more.", "A Bader charge is not an oxidation state: in a salt it's usually smaller, and in an alloy it also counts how the atoms share the space.", "Our own script averages the atoms' charges, and gives any maximum of the density on a bond between two like atoms of a non-metal or metalloid to those atoms.", "Electrons between the atoms, as in an electride, count as an atom's unless the density has a maximum there.", "The values leave out spin–orbit coupling.", "The remaining notes are on the crystal's structure and ground state.", "r²SCAN can make the volume of a compound of divalent Eu 5% too small. It also binds trivalent Eu too weakly, by about 0.6 eV for each Eu atom beyond its usual error, in our test against measurement.", "r²SCAN can choose the wrong magnetic order in a metal."], "caution": "The crystal's structure or ground state is in some doubt; see the notes after the results.", "values": {"mean_charges_e": {"Ba": 1.62, "Eu": 2.04, "Pt": 1.57, "O": -1.1}, "charges_of_unlike_sites_e": {"Pt1": 1.47, "Pt2": 1.62, "O1": -1.16, "O2": -1.05, "O3": -1.17, "O4": -1.04}, "mean_basin_volumes_Å3": {"Ba": 23.6, "Eu": 14.1, "Pt": 12.3, "O": 13.3}}, "structure": {"cell": {"a": 10.256, "b": 5.861, "c": 11.094, "beta": 113.63}, "sites": [["Ba", "4i", 0.1321, 0, 0.376], ["Ba", "4i", 0.2717, 0, 0.8581], ["Eu", "2a", 0, 0, 0], ["Pt", "2d", 0, 0.5, 0.5], ["Pt", "4i", 0.4337, 0, 0.2334], ["O", "4i", 0.241, 0, 0.093], ["O", "4i", 0.3762, 0, 0.6041], ["O", "8j", 0.0015, 0.2593, 0.8543], ["O", "8j", 0.1113, 0.2775, 0.6463]], "relaxed_in": "r²SCAN", "starting_structure": "a guess, made by putting other elements into another crystal's structure, and relaxing or resizing it with learned potentials"}, "ground_state": {"method": "r²SCAN", "program": "our DFT code", "energy_above_hull_meV_per_atom": 3, "magnetic_order": "ferromagnetic"}, "notes_on_the_results": {"notes": ["The remaining notes are on the crystal's structure and ground state.", "Its Eu has a moment of about 6 μB, which marks it as trivalent, or nearly so. The real trivalent ion has no moment in its ground state, since its orbital moment, which is left out here, cancels its spin. r²SCAN also puts its one empty majority-spin 4f level at or just above the Fermi level, which closes any real gap or makes it far too narrow.", "The ground state's Fermi level lies about 0.4 eV below a gap of about 2.1 eV, with 2 holes between them for every 20 atoms. r²SCAN puts europium's filled 4f states too high, which often closes a gap, and then makes its magnetic order unreliable. In that functional the crystal's electrons nearly fill whole bands, so the real one may well be a semiconductor."]}, "run_times": {"this_property": ["Our DFT code, r²SCAN single point with Bader charges (20 atoms, 576 k-points, spin-polarised): 5.3 min on 16 vCPUs (Intel Xeon)."]}}